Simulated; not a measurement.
{"property": "migration barrier of a dopant or an impurity", "host": "SnO", "host_structure": "tetragonal", "guest": "Ta", "defect": "interstitial Ta", "charge": 3, "unpaired_electrons": 0, "choice_of_charge": "A rough first look in r²SCAN tried the charges +5, +4, +3 and +2, and set aside +5 and +4, for which it had no lowest form that held its carriers. This one was taken as the lowest of the rest over part of the gap. It needn't be the stable one at a given Fermi level.", "definition": "The highest point of the lowest path that was found on which the guest can travel without end in at least one direction, counted from the defect's lowest form (a form is a relaxed local minimum), at a fixed charge and spin. As for diffusion in equilibrium, the path needn't pass through that form, though a guest that starts there has to get out of it first. The guest may take a host atom's site while that atom stays beside it (within 3.3 Å for the lowest form, unless the path has a lower one, and about 4.7 Å on the way, or 0.3 Å more in the larger cell). It leaves out the energy to form the defect, and any trapping at others.", "method": "Plane-wave PAW DFT in our DFT code, on the host's r²SCAN lattice, with the supercell fixed and all atoms free. Forms were relaxed from many starts and joined by climbing-image elastic bands, in r²SCAN at 420 eV, in 64 sites with one mean-value k-point. The search then went on from its low forms and hops in 216 sites with one mean-value k-point. In all it took 230 relaxations and 185 bands in r²SCAN. r²SCAN's barrier is from single points on the deciding structures, at 520 eV with 2×2×2 k-points. HSE06's adds to each of those the change from r²SCAN to HSE06 in the 64-site cell, where both relaxed the forms and the bands. HSE06 had no search of its own. The barrier has no spin polarisation. Single points at 420 eV, with the searches' k-points, then tested the lowest form and the highest saddle against r²SCAN's triplet and, if that lay under 2.5 eV above, against a start with opposite spins. Warnings about magnetism can come from those. A charged cell has a uniform background, and no correction, which would nearly cancel in a barrier. There is no zero-point, thermal, spin–orbit or added dispersion term.", "known_errors": "Against measured barriers of interstitials, r²SCAN missed 13 in covalent semiconductors, mostly silicon, by 0.11 eV on average (at worst 0.75 too low); 5 of H, Li and He in TiO₂, SnO₂ and In₂O₃ by 0.42 eV on average (at worst 1.15 too low); and 10 loosely measured ones, most in nitrides, by 0.43 eV on average (at worst 1.15 too low). HSE06 did about as well. None was of a halogen or in HfO₂, ZrO₂ or Al₂O₃, and a measured barrier can include trapping or be along a harder direction. The search can miss a lower form or path. A second one, with other random starts and twice the effort, moved 3 of 97 barriers by over 0.1 eV. VASP, on the same structures, came within 0.02 eV of 18 r²SCAN barriers of closed-shell defects in hosts with a gap, on average, and 0.11 at worst.", "doubts": ["Some of these results are doubtful; see the notes after them."], "migration_barrier_eV": {"r2SCAN": 1.97, "HSE06": 1.96}, "r2SCAN_barrier_is_for_travel": "within the (0 0 1) plane", "directions": {"about": "These are r²SCAN's as relaxed, and those by extent count from form A. Directions and planes are in the conventional cell, and stand for their equivalents, which together may span more dimensions than one path does. All but the lowest had a lighter search, and so are upper bounds.", "r2SCAN_barriers_by_extent_of_travel_eV": {"within the (0 0 1) plane": 1.98}}, "path": {"about": "Structures and energies here are r²SCAN's as relaxed, before the final single points, and energies count from form A. A letter stands for all of a form's copies by symmetry, and a hop may be taken either way. Up to five of the lowest forms are listed, with those on the path. Other atoms than those named may lie well off their sites.", "forms": {"A": {"r2SCAN_energy_eV": 0.0, "is": "Ta between the sites, with a displaced Sn atom 2.8 Å from it. Nearest to the guest are 4 O at 1.93 to 1.94 Å."}, "B": {"r2SCAN_energy_eV": 0.46, "is": "Ta between the sites, with a displaced Sn atom 2.7 Å from it. Nearest to the guest are 4 O at 1.89 to 1.96 Å."}, "C": {"r2SCAN_energy_eV": 0.69, "is": "Ta 0.9 Å from a site of Sn, with a displaced Sn atom 2.8 Å from it. Nearest to the guest are 4 O at 1.94 to 1.96 Å."}, "D": {"r2SCAN_energy_eV": 0.82, "is": "Ta 0.9 Å from a site of Sn, with a displaced Sn atom 2.8 Å from it. Nearest to the guest are 4 O at 1.89 to 1.98 Å."}, "E": {"r2SCAN_energy_eV": 0.87, "is": "Ta 0.5 Å from a site of Sn, with a displaced Sn atom 2.9 Å from it. Nearest to the guest are 4 O at 1.92 to 1.96 Å."}}, "hops": [{"hop": 1, "between": ["A", "A"], "largest_moves": "Ta by 2.7 Å, Sn by 1.2 Å and Sn by 1.2 Å", "r2SCAN_energies_along_it_eV": [0.0, 1.08, 1.42, 1.75, 1.98, 1.44, 0.36, 0.0], "is_the_highest": true, "its_moments_or_occupations_change_on_the_way": true}], "a_sequence_of_hops_that_repeats": [1], "at_the_highest_saddle": "Nearest to the guest are 3 O at 1.82 to 1.92 Å."}, "r2SCAN_as_relaxed_by_sites_in_the_supercell_eV": {"64": 1.27, "216": 1.98, "64, for the larger cell's form and saddle": 1.65}, "structures": {"about": "The cells are the host's r²SCAN ones. The atoms are those within 4.5 Å of the guest, in Å from it, as r²SCAN relaxed them. The saddle needn't lie beside the lowest form.", "space_group": "P4/nmm (129)", "conventional_cell_ang": [[3.808, 0.0, 0.0], [0.0, 3.808, 0.0], [0.0, 0.0, 4.94]], "supercell_ang": [[-11.423, 11.423, 0.0], [-11.423, -11.423, 0.0], [11.423, 0.0, 14.819]], "lowest_form": ["Ta 0.00 0.00 0.00", "O 0.22 -1.90 0.26", "O 1.91 0.24 0.21", "O -0.24 1.90 0.25", "O -1.91 -0.23 0.22", "Sn 0.00 0.00 -2.77", "Sn -2.18 -2.13 1.32", "Sn 2.18 2.14 1.32", "Sn -2.15 2.18 1.33", "Sn 2.14 -2.19 1.34", "Sn 0.00 0.01 3.71", "Sn 3.81 0.06 -1.12", "Sn 0.06 -3.81 -1.11", "Sn -0.06 3.81 -1.12", "Sn -3.81 -0.06 -1.12", "O 3.74 -1.86 -0.05", "O -1.85 -3.74 -0.06", "O 1.85 3.74 -0.06", "O -3.75 1.86 -0.07", "O 1.98 -3.89 0.06", "O -3.90 -1.99 0.06", "O -1.99 3.90 0.06", "O 3.90 2.00 0.05"], "highest_saddle": ["Ta 0.00 0.00 0.00", "O 0.05 -1.59 0.87", "O -1.72 0.27 -0.59", "O 1.03 1.61 0.14", "O 2.55 -0.56 -0.10", "Sn 1.52 -1.24 -2.03", "Sn -1.03 1.82 1.97", "O -1.25 3.12 0.39", "Sn 3.09 1.21 1.02", "O 1.68 -2.93 -0.87", "Sn -2.93 -1.16 -1.54", "Sn 1.22 3.20 -1.29", "Sn -1.12 -3.20 1.41", "O -2.63 -2.71 -0.04", "Sn 2.80 -2.58 0.86", "Sn 1.04 -0.74 3.85", "Sn -0.75 1.00 -4.01", "Sn -2.65 3.18 -1.21", "O 3.09 3.11 -0.28"]}, "notes_on_the_results": {"doubts": ["r²SCAN's barrier changed by +0.70 eV from the smaller supercell to the larger, so it may not be converged in the cell's size."]}, "warnings_in_any_run_including_those_set_aside": {"cutoff_below_recommended": "The cutoff of 420 eV is below the recommended 500 eV.", "changed_orbitals": "An atom's p, d or f electrons moved to other orbitals or atoms between two SCF runs.", "lost_moment": "An atom or the cell lost its initial magnetic moment.", "neb_electronic_states": "The barrier may be based on energies from two different electronic states.", "neb_end_point": "The first end point is at least 0.511 eV higher than another geometry on the same side of the energy maximum, so the barrier from this end point is underestimated.", "barrier_in_doubt": "The path is highest at an end point, so it has no barrier, to the accuracy of force_tolerance.", "gap_may_close": "The band gap may be spurious or overestimated because this calculation uses exact exchange with too few k-points."}, "run_times": ["a first look at one charge, with several r²SCAN relaxations side by side, in our DFT code (65 atoms): 354 s on 16 vCPUs (AMD EPYC).", "a stretch of the search, which is many r²SCAN relaxations and elastic bands, in our DFT code, 14 runs (65 to 217 atoms): 1,670 to 8,772 s each on 16 vCPUs (AMD EPYC).", "r²SCAN single point, in our DFT code, 2 runs (65 atoms): 20 to 22 s each on 16 vCPUs (AMD EPYC).", "r²SCAN single point, at the higher cutoff and on the finer mesh, in our DFT code, 2 runs (217 atoms): 375 to 408 s each on 16 vCPUs (AMD EPYC).", "relaxations in r²SCAN and then in HSE06, in our DFT code (65 atoms): 107 s on 16 vCPUs (AMD EPYC).", "elastic bands in r²SCAN and then in HSE06, with their ends' relaxations, in our DFT code (65 atoms): 800 s on 16 vCPUs (AMD EPYC).", "HSE06 single point, in our DFT code (65 atoms): 52 s on 16 vCPUs (AMD EPYC).", "r²SCAN single points that test a closed shell against spin-polarised states, in our DFT code (217 atoms): 800 s on 16 vCPUs (AMD EPYC).", "r²SCAN and HSE06 single points that test a closed shell against spin-polarised states, in our DFT code, 2 runs (65 atoms): 315 to 407 s each on 16 vCPUs (AMD EPYC)."]}